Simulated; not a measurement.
{"formula": "PaSnCl6", "space_group": "R-3", "property": "electric field gradients and quadrupole couplings", "method": {"name": "r²SCAN+rVV10", "program": "dft", "known_error": "In our tests on 74 crystals, none a known magnet or with a U, 83 quadrupole couplings lay typically 10% from the measured ones, but small ones can be far off, and in four salts with nearly degenerate d orbitals Fe's Mössbauer splittings were mostly 1.6 to 3 times too large."}, "notes": ["The gradients are for atoms at rest. Vzz is the tensor's principal value of largest size. A coupling is the size of eQVzz/h, for the isotope's tabulated quadrupole moment Q (Stone, IAEA, INDC(NDS)-0833, 2021).", "Spin–orbit coupling is left out, which can move the gradients at and beside Pa and Sn. In our tests it moved some heavy elements' by next to nothing, and Bi's in Bi₂Se₃ by over half.", "The gradients are those of the magnetic state, whose order, uneven filling of the orbitals or slight distortion can give a site a gradient or an asymmetry that the structure's symmetry forbids. Where it makes a site's atoms differ, the largest is given. An NQR line leaves out the hyperfine field of that order, which would split it.", "The remaining notes are on the crystal's structure and ground state.", "Few compounds of Pa have been made, so a missing competing phase is likelier than usual.", "A partly filled 5f shell has several states in r²SCAN, and a calculation can end in one that is up to 0.1 eV per atom above the lowest, with another gap and another ranking of the magnetic orders.", "r²SCAN puts the filled 5f levels of protactinium too high and the empty ones too low, so the real gap may be much wider than r²SCAN's, as it was by 1.5 to 2 eV in our tests of three dioxides.", "With spin–orbit coupling a gap in r²SCAN+rVV10 is usually too narrow, so it needn't be nearer the real one than the gap without.", "r²SCAN+rVV10 can choose the wrong magnetic order, or give one to a crystal that really has none."], "caution": "The crystal's structure or ground state is in some doubt; see the notes after the results.", "values": {"sites": {"Pa": {"Vzz_1e21_V_per_m2": null}, "Sn": {"Vzz_1e21_V_per_m2": -0.101, "asymmetry": 0.0}, "Cl": {"Vzz_1e21_V_per_m2": 6.88, "asymmetry": 0.4, "Vzz_axis": "at 35° to its shortest bond (to Pa)", "isotope": "35Cl", "quadrupole_coupling_size_MHz": 13.6, "highest_NQR_line_MHz": 6.97}}}, "structure": {"cell": {"a": 6.614, "c": 18.759}, "sites": [["Pa", "3a", 0, 0, 0], ["Sn", "3b", 0, 0, 0.5], ["Cl", "18f", -0.0212, 0.3171, 0.0814]], "relaxed_in": "r²SCAN+rVV10", "starting_structure": "a calculated one from the Alexandria database"}, "ground_state": {"method": "r²SCAN+rVV10", "program": "dft", "energy_above_hull_meV_per_atom": 40, "magnetic_order": "ferromagnetic", "kind_of_order_is_decided_in_this_method": false}, "notes_on_the_results": {"notes": ["In 10²¹ V/m², Vzz comes out as −1.74 (asymmetry 0.00) at Pa. That isn't given as a value, since the f shell may be partly filled, and this calculation can't be relied on for which of its orbitals are filled.", "By Löwdin's projections, Cl's p orbital along the axis of Vzz holds 1.69 electrons, and the two across it 1.84 each on average. These counts move charge from anions to cations, so they compare only between sites with like neighbours, and to about 0.03 electron. In our tests an imbalance of under 0.2 electron followed the gradient poorly.", "The remaining notes are on the crystal's structure and ground state.", "The ground state's moments on protactinium are the spins alone, without the orbital moments that spin–orbit coupling brings. The real moments on protactinium, and their order, may be quite different, or they may vanish.", "The magnetic order is undecided, since the lowest states are too close to rank with confidence.", "The gap depends on the order: in r²SCAN+rVV10 and on the same k-points, another state, with opposed spins and no net moment, has a gap that is 0.10 eV wider."]}, "run_times": {"this_property": ["r²SCAN+rVV10 single point with electric field gradients (8 atoms, 196 k-points, spin-polarised): 21 s on 16 vCPUs (Intel Xeon).", "r²SCAN+rVV10 single point (8 atoms, 196 k-points, spin-polarised): 11 s on 16 vCPUs (AMD EPYC).", "Together these used 8.5 vCPU-minutes."]}}